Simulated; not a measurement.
{"formula": "Sc4Te3Se", "space_group": "Cmmm", "property": "relaxed structure and formation energy", "method": {"name": "r²SCAN", "program": "dft", "known_error": "On compounds other than oxides and halides in our tests, it missed measured formation enthalpies by 0.06 eV per atom and volumes by 1.6% on average. Its competing phases and elements may have used any of our builds. Put on one zero, their energies agreed within 0.13 meV per atom in nine of ten, but about one magnetic run in fifty ended in another state."}, "notes": ["A learned potential took the relaxation's first steps, and DFT finished it. No distortion of lower symmetry was looked for, except any that an order of spins or orbitals brings, so the crystal may be unstable against one.", "The values with spin–orbit coupling rest on a further run, with no atom moved. All the others leave it out.", "The hull is built from a list of measured and predicted phases of these elements, in the same method. Most of those were relaxed by a learned potential and then loosely by DFT, which in a few left the potential's cell as it was.", "In our tests the cohesive energies of 22 transition metals missed by 0.4 eV per atom on average, and a compound carries its elements' errors in proportion.", "The states at the Fermi level are averaged over about 0.1 eV.", "A label such as Sc1 counts that element's sites, in the structure's order.", "Our list of phases has no other structure of this formula, so none was compared."], "values": {"formation_energy_eV_per_atom": -1.403, "energy_above_hull_meV_per_atom": 73, "cohesive_energy_eV_per_atom": 4.58, "band_gap_eV": 0.0, "states_at_fermi_level_per_eV_per_atom": 0.62, "unenhanced_sommerfeld_coefficient_mJ_per_K2_per_mol_of_atoms": 1.46, "density_g_per_cm3": 5.49, "volume_Å3_per_atom": 24.24, "magnetic_order": "none", "formation_energy_with_spin_orbit_eV_per_atom": -1.396, "band_gap_with_spin_orbit_eV": 0.0, "states_at_fermi_level_with_spin_orbit_per_eV_per_atom": 0.62, "dimensions_of_bonding": 3, "is_polar": false, "nearest_neighbours_Å": {"Sc–Se": 2.67, "Sc–Te": 2.9}, "neighbours": {"Sc1": "2 Se at 2.71 Å, 4 Te (2 at 2.91 and 2 at 3.08 Å) and 1 Sc at 3.57 Å [ScSe₂Te₄ octahedron, angles 83 to 98°]", "Sc2": "1 Se at 2.67 Å and 5 Te (4 at 2.90 and 1 at 3.13 Å) [ScSeTe₅ octahedron, angles 85 to 95°]", "Te1": "6 Sc (4 at 3.08 and 2 at 3.13 Å)", "Te2": "6 Sc (4 at 2.90 and 2 at 2.91 Å)", "Se": "6 Sc (2 at 2.67 and 4 at 2.71 Å)"}, "lowest_mixture_of_other_formulas": [{"formula": "ScTe", "space_group": "P6_3/mmc", "share_of_atoms": 0.5, "formation_energy_eV_per_atom": -1.342, "structure_is_from": "the Materials Project"}, {"formula": "Sc2TeSe", "space_group": "P6_3/mmc", "share_of_atoms": 0.5, "formation_energy_eV_per_atom": -1.611, "structure_is_by_analogy": true}], "energy_above_that_mixture_meV_per_atom": 73}, "structure": {"cell": {"a": 8.182, "b": 11.585, "c": 4.091}, "sites": [["Sc", "4g", 0.218, 0, 0], ["Sc", "4j", 0, 0.2301, 0.5], ["Te", "2c", 0.5, 0, 0.5], ["Te", "4e", 0.25, 0.25, 0], ["Se", "2d", 0, 0, 0.5]], "relaxed_in": "r²SCAN", "before_relaxation": {"source": "a calculated one from the Alexandria database", "space_group": "Cmmm", "cell": {"a": 8.224, "b": 11.614, "c": 4.079}, "sites": [["Sc", "4g", 0.2186, 0, 0], ["Sc", "4j", 0, 0.2299, 0.5], ["Te", "2c", 0.5, 0, 0.5], ["Te", "4e", 0.25, 0.25, 0], ["Se", "2d", 0, 0, 0.5]]}}, "notes_on_the_results": {"notes": ["Through its 4 Te and 2 Se, Sc1 shares edges with 12 Sc, and corners with 6 Sc (Sc–Se/Te–Sc 180°). Through its 5 Te and 1 Se, Sc2 shares edges with 12 Sc, and corners with 6 Sc (Sc–Se/Te–Sc 180°).", "The formation energy is relative to hcp Sc (ferromagnetic in r²SCAN, unlike the real metal; the moments lower that metal by about 40 meV per Sc atom), trigonal Te and trigonal Se.", "No lower state came from starting with parallel or opposed spins."]}, "run_times": {"relaxation_and_ground_state": ["The learned potential PET-MAD, first guess at the structure, which DFT may not use (8 atoms): 13 s on 4 vCPUs (Intel Xeon).", "r²SCAN single point, 9 runs (8 atoms): from 9 s (216 k-points, light settings) to 28 s (180 k-points, spin-polarised, light settings) on 4 vCPUs (AMD EPYC), summing to 2.5 min.", "r²SCAN single point, 3 runs (16 atoms, 108 k-points, spin-polarised, light settings): 12 to 15 s each on 16 vCPUs (AMD EPYC), summing to 39 s.", "r²SCAN relaxation (8 atoms, 224 k-points, 4 steps): 10 s on 16 vCPUs (AMD EPYC).", "r²SCAN single point with band energies (8 atoms, 240 k-points, bands at 185 k-points): 9 s on 16 vCPUs (AMD EPYC).", "r²SCAN single point with density of states (8 atoms, 96 k-points, 768-point k-mesh for the density of states): 13 s on 4 vCPUs (AMD EPYC).", "r²SCAN+SOC single point with density of states (8 atoms, 96 k-points, 768-point k-mesh for the density of states): 26 s on 16 vCPUs (AMD EPYC).", "Together these used 34 vCPU-minutes."]}}